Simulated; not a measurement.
{"material": "amorphous SiO₂/largely crystalline HfO₂ with an oxide layer of Eu", "family": "dipole layers between amorphous silica and largely crystalline hafnia", "design": {"dopant": "Eu", "codopant": null, "share": 50}, "added_cations_1e14_per_cm2": {"Eu": 7.26}, "method": "Learned potentials made this structure. NEP89 quenched the two films, and PET-MAD relaxed them, and then, with every mass set to 25 u, melted the middle of the stack at 5000 K, held it at 3200 K for 4.5 ps, cooled it to 1400 K in 9 ps and then to 100 K, and relaxed it. r²SCAN in VASP at 420 eV (PAW, Γ point, dipole correction) then relaxed it for up to 12 steps, towards 0.12 eV/Å. Atoms tagged 0 stayed where the potentials put them, and those tagged 2 moved as one body. A threshold shift is the vacuum step of a blank, which is the same stack with a layer of HfO₂, less this stack's. The learned potential is poor for open 4f shells, so it melted Y in place of Eu, and only the DFT relaxation tells the two apart. There Eu is trivalent, with its 4f electrons held in the core, so their levels are left out of the gap. Our DFT code has no PAW file of Eu, Gd or Yb with 4f in the core, so VASP calculated these cells. The undoped ones are our DFT code's.", "check_against_measurements": "This method missed its check: for six elements, differences between mean shifts were 0.32 V off, where 0.25 was allowed and predicting no change gives 0.44. That supports a large change's direction, and not its size. The other quantities are unchecked. No measured shift was compared for Eu.", "limits": "There is no silicon channel, gate metal or fixed charge, and the layer was put at the interface by hand. The potentials have no explicit long-range electrostatics. PET-MAD's energies favour large dipoles more than r²SCAN's do, so it probably exaggerates differences between layers. The slab's free faces can set its gap. The melt's height is fixed by an assumed volume for each oxide, which the added thickness mostly repeats.", "note": "This is one small glass. Its step scatters from glass to glass by 0.6 to 1.2 V, depending on the layer, so only the mean of many is a prediction. A state's shares are of its weight inside VASP's PAW spheres, and another division would give other shares.", "zero_of_the_shifts": "The blank only adds HfO₂ to HfO₂, which should shift nothing, yet its vacuum step lies 0.26 ± 0.05 V from that of the stack with no layer, for an unknown cause. So the zero of these shifts is unsure by about that much, and those from the blank were mostly more negative than the measured ones.", "threshold_shift_of_all_cells_V": {"mean": -0.406, "standard_error": 0.071, "cells": 128, "mean_from_the_stack_with_no_layer": -0.141}, "r2SCAN": {"vacuum_step_hafnia_less_silica_eV": -3.053, "slab_gap_eV": 3.225, "highest_filled_state_shares": {"O": 0.86, "Si": 0.0, "Hf": 0.0, "Eu": 0.14}, "lowest_empty_state_shares": {"O": 0.14, "Si": 0.0, "Hf": 0.86, "Eu": 0.0}, "threshold_shift_V": 1.109, "largest_force_left_eV_per_angstrom": 0.089, "dopants": {"Eu": {"effective_coordination_number": 4.63, "oxygen_bond_angstrom": 2.283, "share_of_its_oxygens_on_Si": 0.5, "share_of_its_oxygens_on_Hf": 0.42}}, "Si_O_Si_bridges": 41, "oxygens_on_one_Si": 14, "O_O_bonds": 0}, "structure_from_the_learned_potentials": {"cell_angstrom": [10.5, 10.5, 30.0], "elements": "O O O O O Si Si O Si Si Si Si O O O O O O Si O O O Si O Si Si O Si Si O O O O O O Si O O O O Si O O O O Si Si Si O O O Si Si Si O O O O O O O Si O O O Si O O Si Si O O Hf Hf O Hf Hf O Hf O O O O O Hf O O O O Hf O O Hf Hf Hf Hf Hf O Hf O O Hf Hf O O O O O O O O Hf O O Hf O Hf O O O O O Hf O O Hf O O O O O Hf O O O O Hf O Hf O O O Hf O Eu O O Eu O O Eu O Eu O Eu O O O Eu O Eu Eu O O", "tags": "11100010101011010011110001001100010111001110101101010011110111000111000021212112221112111112212111112221211122222222222121111112212221112112122211111111111111111111", "positions_angstrom": [[7.219, 0.747, 9.889], [1.49, 7.773, 10.242], [10.151, 7.433, 13.484], [3.056, 2.138, 5.583], [9.836, 2.84, 7.875], [6.588, 8.017, 8.832], [10.11, 5.875, 12.901], [6.633, 6.939, 7.628], [2.981, 8.226, 9.72], [5.746, 5.693, 7.14], [4.666, 5.585, 13.588], [9.728, 3.36, 6.321], [9.158, 9.802, 10.841], [1.996, 2.875, 11.953], [7.892, 8.933, 8.678], [2.116, 0.366, 11.635], [4.562, 0.267, 6.75], [6.863, 2.815, 7.816], [5.532, 7.542, 11.531], [0.133, 8.09, 16.04], [7.646, 2.687, 11.71], [6.455, 7.27, 10.227], [1.737, 2.535, 6.416], [1.404, 1.349, 7.492], [3.181, 6.99, 6.996], [0.93, 6.236, 10.268], [0.522, 5.616, 8.825], [4.098, 9.515, 7.617], [0.468, 8.412, 14.555], [8.359, 10.496, 16.645], [2.936, 9.624, 8.768], [5.341, 8.984, 8.506], [10.031, 4.957, 6.446], [0.239, 3.924, 18.662], [1.696, 6.51, 6.594], [1.107, 1.562, 11.447], [4.073, 8.142, 10.958], [2.625, 6.589, 17.428], [3.284, 7.019, 8.63], [5.412, 4.876, 8.501], [3.592, 8.428, 14.561], [0.486, 1.804, 9.996], [3.521, 4.504, 13.154], [1.871, 3.975, 7.185], [5.627, 4.971, 14.741], [6.883, 3.196, 6.221], [2.154, 4.452, 12.301], [0.284, 0.899, 14.088], [3.531, 8.483, 6.494], [3.934, 2.263, 15.16], [0.426, 2.668, 5.46], [3.903, 7.542, 17.423], [5.512, 3.273, 8.616], [0.095, 1.511, 8.448], [10.14, 6.103, 11.282], [7.569, 3.205, 15.754], [2.114, 5.322, 10.946], [10.363, 1.546, 12.623], [6.562, 4.777, 6.091], [5.557, 1.086, 12.005], [7.534, 7.995, 15.505], [8.442, 10.243, 9.474], [9.449, 0.382, 8.35], [4.343, 6.039, 6.416], [8.344, 2.953, 5.613], [6.537, 1.799, 10.961], [5.543, 2.798, 10.121], [4.425, 9.681, 14.014], [0.892, 5.282, 7.286], [4.426, 1.811, 6.374], [4.299, 2.592, 7.797], [5.72, 2.302, 5.526], [7.401, 1.703, 24.109], [0.291, 2.794, 20.376], [2.148, 0.56, 24.529], [0.235, 8.152, 20.319], [3.9, 1.71, 24.109], [5.55, 9.474, 20.844], [5.804, 0.45, 18.788], [2.145, 5.814, 24.537], [0.398, 2.963, 22.53], [9.148, 8.253, 24.478], [7.065, 9.364, 18.685], [5.573, 4.14, 20.905], [4.063, 2.7, 20.386], [5.653, 0.56, 24.532], [8.837, 7.314, 19.533], [2.023, 8.556, 14.228], [3.859, 1.003, 19.25], [7.446, 2.941, 20.261], [5.883, 1.655, 20.558], [0.395, 5.489, 22.722], [3.896, 6.964, 24.107], [2.121, 2.267, 15.928], [9.148, 9.621, 23.0], [5.498, 5.457, 19.258], [7.38, 8.47, 20.413], [5.955, 6.991, 20.456], [9.326, 5.418, 18.942], [0.685, 6.31, 19.543], [9.146, 5.812, 24.54], [0.397, 1.706, 24.11], [5.649, 9.624, 23.004], [8.9, 5.982, 17.126], [5.648, 5.816, 24.536], [4.281, 3.853, 18.652], [3.586, 6.181, 19.86], [2.219, 3.841, 20.591], [7.4, 0.238, 22.712], [5.647, 3.002, 24.484], [9.149, 2.998, 24.492], [2.147, 9.627, 23.0], [2.145, 8.255, 24.472], [0.397, 8.215, 22.52], [7.398, 6.96, 24.109], [0.397, 0.242, 22.714], [9.148, 4.37, 23.017], [7.407, 2.961, 22.531], [5.644, 8.256, 24.478], [2.179, 9.008, 20.754], [3.899, 8.216, 22.52], [3.768, 8.769, 18.594], [2.178, 5.033, 18.627], [0.943, 4.993, 13.266], [2.205, 3.917, 16.953], [2.103, 10.393, 18.885], [7.372, 4.636, 19.017], [7.403, 8.21, 22.522], [3.897, 5.488, 22.724], [10.23, 1.954, 15.218], [3.901, 0.242, 22.716], [5.648, 4.376, 23.014], [2.15, 3.001, 24.484], [6.864, 2.161, 18.338], [9.098, 1.933, 19.622], [1.389, 1.195, 20.156], [0.396, 6.962, 24.106], [0.412, 9.228, 18.704], [4.057, 8.012, 20.491], [9.147, 0.555, 24.53], [9.156, 9.369, 20.952], [7.4, 5.488, 22.723], [2.145, 4.374, 23.013], [3.9, 2.963, 22.527], [8.375, 9.306, 12.686], [1.854, 0.991, 14.296], [9.168, 4.22, 20.884], [6.473, 9.925, 15.318], [6.417, 8.454, 12.517], [5.381, 6.06, 12.214], [8.345, 2.626, 13.635], [8.858, 5.129, 13.602], [3.727, 0.991, 12.991], [5.461, 0.698, 16.839], [5.498, 2.94, 16.466], [7.715, 0.509, 13.888], [4.035, 8.484, 16.127], [3.947, 6.937, 14.096], [8.836, 1.898, 17.173], [10.272, 9.853, 14.076], [7.634, 5.824, 15.343], [8.939, 8.488, 17.251], [1.801, 0.878, 17.228], [5.269, 6.658, 17.636]]}, "structure_after_r2SCAN": {"cell_angstrom": [10.5, 10.5, 30.0], "elements": "O O O O O Si Si O Si Si Si Si O O O O O O Si O O O Si O Si Si O Si Si O O O O O O Si O O O O Si O O O O Si Si Si O O O Si Si Si O O O O O O O Si O O O Si O O Si Si O O Hf Hf O Hf Hf O Hf O O O O O Hf O O O O Hf O O Hf Hf Hf Hf Hf O Hf O O Hf Hf O O O O O O O O Hf O O Hf O Hf O O O O O Hf O O Hf O O O O O Hf O O O O Hf O Hf O O O Hf O Eu O O Eu O O Eu O Eu O Eu O O O Eu O Eu Eu O O", "tags": "11100010101011010011110001001100010111001110101101010011110111000111000021212112221112111112212111112221211122222222222121111112212221112112122211111111111111111111", "positions_angstrom": [[7.176, 0.696, 9.867], [1.493, 7.734, 10.269], [10.046, 7.297, 13.538], [3.056, 2.138, 5.583], [9.836, 2.84, 7.875], [6.588, 8.017, 8.832], [10.074, 5.771, 12.878], [6.633, 6.939, 7.628], [2.966, 8.221, 9.717], [5.746, 5.693, 7.14], [4.631, 5.495, 13.532], [9.728, 3.36, 6.321], [9.176, 9.818, 10.812], [1.921, 2.772, 11.999], [7.892, 8.933, 8.678], [2.071, 0.267, 11.616], [4.562, 0.267, 6.75], [6.863, 2.815, 7.816], [5.492, 7.511, 11.542], [0.092, 7.959, 16.084], [7.686, 2.665, 11.603], [6.479, 7.326, 10.266], [1.737, 2.535, 6.416], [1.404, 1.349, 7.492], [3.181, 6.99, 6.996], [0.93, 6.199, 10.267], [0.522, 5.616, 8.825], [4.098, 9.515, 7.617], [0.39, 8.273, 14.587], [8.257, 10.418, 16.691], [2.936, 9.624, 8.768], [5.341, 8.984, 8.506], [10.031, 4.957, 6.446], [0.035, 3.782, 18.742], [1.696, 6.51, 6.594], [1.051, 1.458, 11.448], [4.054, 8.122, 10.96], [2.426, 6.395, 17.483], [3.284, 7.019, 8.63], [5.412, 4.876, 8.501], [3.483, 8.297, 14.561], [0.465, 1.783, 10.005], [3.502, 4.406, 13.093], [1.871, 3.975, 7.185], [5.576, 4.845, 14.679], [6.883, 3.196, 6.221], [2.116, 4.356, 12.278], [0.235, 0.749, 14.106], [3.531, 8.483, 6.494], [3.773, 2.198, 15.191], [0.426, 2.668, 5.46], [3.699, 7.364, 17.447], [5.512, 3.273, 8.616], [0.095, 1.511, 8.448], [10.131, 6.068, 11.277], [7.486, 3.112, 15.781], [2.081, 5.23, 10.928], [10.327, 1.397, 12.642], [6.562, 4.777, 6.091], [5.604, 1.092, 12.048], [7.473, 7.892, 15.536], [8.436, 10.244, 9.45], [9.449, 0.382, 8.35], [4.343, 6.039, 6.416], [8.344, 2.953, 5.613], [6.533, 1.774, 10.926], [5.514, 2.765, 10.116], [4.298, 9.58, 14.056], [0.892, 5.282, 7.286], [4.426, 1.811, 6.374], [4.299, 2.592, 7.797], [5.72, 2.302, 5.526], [7.221, 1.513, 24.146], [0.11, 2.648, 20.435], [1.968, 0.369, 24.566], [0.065, 8.005, 20.376], [3.72, 1.52, 24.146], [5.369, 9.307, 20.916], [5.66, 0.355, 18.785], [1.965, 5.623, 24.574], [0.217, 2.773, 22.567], [8.968, 8.063, 24.515], [6.897, 9.268, 18.749], [5.388, 3.988, 20.958], [3.88, 2.538, 20.423], [5.472, 0.369, 24.569], [8.663, 7.176, 19.618], [1.925, 8.366, 14.17], [3.708, 0.833, 19.3], [7.262, 2.806, 20.307], [5.706, 1.526, 20.576], [0.215, 5.298, 22.759], [3.716, 6.773, 24.144], [1.966, 2.091, 15.969], [8.968, 9.431, 23.037], [5.31, 5.312, 19.321], [7.202, 8.346, 20.452], [5.785, 6.871, 20.448], [9.14, 5.292, 19.025], [0.503, 6.17, 19.614], [8.966, 5.621, 24.576], [0.217, 1.516, 24.147], [5.469, 9.434, 23.041], [8.777, 5.832, 17.212], [5.468, 5.625, 24.573], [4.088, 3.709, 18.729], [3.415, 6.036, 19.918], [2.04, 3.695, 20.663], [7.22, 0.048, 22.748], [5.467, 2.811, 24.521], [8.969, 2.808, 24.529], [1.967, 9.437, 23.037], [1.964, 8.064, 24.51], [0.217, 8.024, 22.557], [7.218, 6.77, 24.146], [0.217, 0.051, 22.751], [8.967, 4.18, 23.054], [7.227, 2.771, 22.568], [5.464, 8.065, 24.516], [2.011, 8.869, 20.822], [3.718, 8.025, 22.557], [3.57, 8.579, 18.635], [1.985, 4.876, 18.687], [0.918, 4.916, 13.251], [2.005, 3.697, 17.06], [1.962, 10.242, 18.931], [7.19, 4.516, 19.084], [7.222, 8.02, 22.559], [3.717, 5.297, 22.76], [10.231, 1.84, 15.242], [3.721, 0.051, 22.753], [5.468, 4.185, 23.051], [1.97, 2.81, 24.521], [6.728, 2.058, 18.393], [8.918, 1.78, 19.753], [1.23, 1.081, 20.149], [0.216, 6.772, 24.143], [0.278, 9.084, 18.78], [3.889, 7.866, 20.53], [8.966, 0.364, 24.567], [8.984, 9.214, 21.005], [7.22, 5.297, 22.76], [1.965, 4.184, 23.05], [3.72, 2.773, 22.564], [8.364, 9.162, 12.63], [1.799, 0.782, 14.349], [8.982, 4.074, 20.949], [6.382, 9.814, 15.278], [6.319, 8.387, 12.612], [5.348, 6.002, 12.171], [8.286, 2.525, 13.595], [8.821, 4.994, 13.534], [3.687, 0.952, 12.987], [5.33, 0.609, 16.865], [5.355, 2.923, 16.494], [7.721, 0.389, 13.882], [3.819, 8.313, 16.156], [3.921, 6.831, 14.088], [8.767, 1.853, 17.229], [10.196, 9.716, 14.133], [7.6, 5.704, 15.31], [8.856, 8.385, 17.31], [1.678, 0.693, 17.27], [5.056, 6.46, 17.669]]}, "run_times": ["melt and quench of 2 cells with the learned potential PET-MAD, 64 runs (164 atoms): 2,331 to 5,099 s each on 4 vCPUs (AMD EPYC, Intel Xeon).", "r²SCAN relaxation in VASP, 128 runs (164 atoms): 930 to 4,250 s each on 16 vCPUs (AMD EPYC, Intel Xeon).", "HSE06 single point in VASP, 4 runs (164 atoms): 1,273 to 1,551 s each on 16 vCPUs (AMD EPYC)."]}